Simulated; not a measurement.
{"step": "Ni(EtCp)2* + H* → Ni(EtCp)* + EtCpH*", "abbreviations": {"EtCpH": "1-ethylcyclopentadiene, C7H10", "EtCp": "ethylcyclopentadienyl, C7H9"}, "face": "δ-Ni₂Si(100)", "about": "Part of a network of reactions for the thermal atomic layer deposition of Ni2Si on itself. The slab was cut from the crystal at rev-vdW-DF2's lattice (a = 5.016, b = 3.715, c = 7.040 Å), and is 6.9 Å thick, with its lowest 44% of atoms held and Ni outermost. In rev-vdW-DF2 it had the lowest surface energy, by only 1 to 3%, of 57 endings of 9 low-index faces that aren't polar, each in its smallest cell, at chemical potentials midway between those of the film's equilibria with its two neighbouring solids. In rev-vdW-DF2's tests of this slab with Cl, CO and an adatom, a finer k-mesh than the energies' moved an energy of adsorption by up to 0.007 eV (0.5%), a wider cell (where the site was the same) by 0.009 eV (0.7%), and more held layers by 0.07 eV (5.0%), where the percentages are of those energies' mean size. The film is taken to be this form of the crystal, though it may grow in another, or be amorphous.", "method": "Plane-wave PAW DFT in our DFT code. rev-vdW-DF2 made the structures and vibrations, from starts that learned potentials proposed, and r²SCAN+rVV10, optB88-vdW and RPBE are single points on those structures. optB88-vdW is close kin to rev-vdW-DF2, so their agreement shows little, and RPBE has no dispersion, so it binds large fragments too weakly. A star marks what is adsorbed. Each fragment is alone in its cell on a clean face, where a film that grows is crowded and rough. Energies are electronic, with no zero-point energy unless they say so. The slab is Ni72Si36, with its lowest 48 atoms held, in a cell of 1.57 nm² by 25 Å, with a dipole correction. Its k-mesh is 2×2 shifted for structures and 2×2 shifted for energies, which are extrapolated from a Gaussian smearing of 0.2 eV. Each energy had a search for lower electronic states. rev-vdW-DF2's also tested for a magnet, and the other methods have spin only where it found one. Wavenumbers are with the slab held still, so by the reduced mass the stretch of a bond to one of its atoms is too low, by up to about half where that atom is much the lighter. Reactants and products are each at their lowest found, and apart, from runs that aren't among those timed here. For a metal complex that any cycle doses, a whole silane, H2, O2, O3 and N2O, that is only among the forms in which it lands from the gas. Atoms count as bonded within 1.22 times the sum of their covalent radii plus 0.1 Å, and hollows of different stacking aren't told apart.", "search": "The learned potential PET-MAD began 64 scans, and refined the lowest. Another learned potential climbed from 32 copies of the lowest tops. DFT tried 2 of the lowest paths, and a lower one may exist. Moves between sites and conformers are taken to be faster than the step. One calculator jumped between all these structures, which is the likely cause of any warning on its trajectory's energy.", "known_errors": ["Against 15 barriers of small molecules on Ru, Rh, Ir and NiAl, derived from measurements (three are those of functionals that match molecular beams, one of them RPBE), the mean absolute error was 0.41 eV (46% of the mean size) in rev-vdW-DF2, 0.50 (55%) in r²SCAN+rVV10, 0.35 (39%) in optB88-vdW and 0.16 (18%) in RPBE. On average rev-vdW-DF2 put the 7 from the gas 0.56 eV (77%) too low, the 5 splittings on the surface 0.29 eV (31%) too low and the 3 recombinations 0.28 eV (22%) too high. In rev-vdW-DF2, 29 differences between them of over 0.2 eV (0.87 on average) were 58% off, and 86% had the right sign. So rev-vdW-DF2 missed our pass mark (0.2 eV and 25%, with differences under 50% off and 85% right in sign). RPBE met it. Trends between faces are barely tested. No measured case had a halogen, a precursor or a large ligand, or was on Mo or a silicide.", "In all 26 whole reactions that were checked against tabulated enthalpies (of metal halides, carbonyls and RuO₄), all four methods put the way from the gaseous precursor to the film too far uphill, by a mean 1.6 to 1.9 eV a molecule (47% to 57% of the mean size). Their spread doesn't show this error, and how it's shared among the steps is unknown.", "A random 162 steps were searched again on PET-MAD alone, about three times as hard and from another seed. In rev-vdW-DF2 its top was over 0.1 eV lower (about 14% of a typical barrier) in 24, and that much higher in 11. Only 10 of the lower ones were converged saddles that lead to the products, and those were at most 0.5 eV lower.", "As a test of the program alone, VASP made r²SCAN+rVV10 single points on the same structures for 1099 steps of smaller fragments without spin. Its barriers differed from our DFT code's by a mean 0.004 eV (0.6% of their mean size), and by at most 0.03."], "outcome": "On the lowest proposed path DFT couldn't converge this step's saddle, so the barrier is only an estimate, which may be too high or too low. The top is no stationary point: DFT relaxed it with its reacting coordinates held where PET-MAD's path was highest, and with springs on any other bond within the adsorbate that was about to part. Its distances from the slab were held too, as a first relaxation slid away from that point or was otherwise unsound. ", "reaction_energy_eV": {"rev-vdW-DF2": -2.79, "r²SCAN+rVV10": -2.98, "optB88-vdW": -2.66, "RPBE": -1.97, "range": "1.01 eV, 39% of their mean size (0.32 eV without RPBE)", "signs": "agree"}, "in_rev-vdW-DF2": {"apart": {"Ni(EtCp)2*": "C to 1 Ni (×3)", "H*": "H to 2 Ni", "Ni(EtCp)*": "Ni to 2 Ni and 2 Si; C to 1 Ni (×4)", "EtCpH*": "C to 1 Ni (×4)"}, "at_the_top": {"bonds_to_the_slab_Å": {"C26–Ni(s)": [2.13], "C28–Ni(s)": [2.01], "C32–Ni(s)": [2.02], "H33–Ni(s)": [1.8], "H34–Ni(s)": [1.59], "H34–Si(s)": [1.82]}, "own_bonds_Å": {"C2–C6": 1.54, "Ni1–C9": 2.15, "C6–C9": 1.5, "Ni1–C10": 2.06, "C9–C10": 1.44, "Ni1–C12": 2.05, "C10–C12": 1.43, "Ni1–C14": 2.05, "C12–C14": 1.43, "Ni1–C16": 2.13, "C9–C16": 1.42, "C14–C16": 1.44, "C18–C22": 1.52, "Ni1–C25": 2.31, "C22–C25": 1.5, "C25–C26": 1.46, "C26–C28": 1.44, "Ni1–C30": 2.08, "C28–C30": 1.47, "Ni1–C32": 1.96, "C25–C32": 1.44, "C30–C32": 1.44}, "bader_charge_e": -0.36, "bader_charges_e": {"Ni1": 0.56, "C2": 0.02, "C6": 0.07, "C9": -0.07, "C10": -0.13, "C12": -0.11, "C14": -0.11, "C16": -0.11, "C18": 0.02, "C22": 0.04, "C25": -0.07, "C26": -0.11, "C28": -0.12, "C30": -0.1, "C32": -0.25}, "work_function_eV": {"clean": 4.96, "with_it": 4.12}, "d_band_centre_of_the_bonded_atoms_when_clean_eV": -1.44, "largest_move_of_a_slab_atom_Å": 0.43, "wavenumbers_cm-1": "147i 31 32 43 58 71 72 79 105 118 139 152 182 201 213 213 238 245 306 321 331 341 386 406 421 449 542 566 578 596 613 624 673 723 755 766 768 782 788 809 814 832 843 864 875 884 887 915 964 966 991 999 1015 1017 1028 1033 1040 1046 1052 1136 1177 1184 1204 1212 1244 1261 1278 1291 1308 1327 1333 1346 1348 1355 1360 1376 1393 1398 1422 1434 1438 1444 1444 1463 2535 2623 2904 2924 2927 2943 2955 2985 2987 3007 3012 3083 3093 3112 3116 3130 3140 3152"}}, "notes": ["Ni(EtCp)2* is taken as it lands from the gas, with no full bond from its Ni to the slab. A form with one may be much lower, and may be the one in which it lands on another face.", "Whatever has over nine atoms other than H is in a wider cell than the rest. Each energy is taken against its own cell's clean slab."], "run_times": ["a search for a fragment's poses with the learned potential PET-MAD (141 atoms): 2,259 s on 16 vCPUs (AMD EPYC).", "a search for a step's saddles with the learned potential PET-MAD (142 atoms): 6,431 s on 16 vCPUs (AMD EPYC).", "rev-vdW-DF2 search for a saddle and its ends in our DFT code, with the learned potential PET-MAD choosing the steps (142 atoms): 10,178 s on 16 vCPUs (AMD EPYC).", "rev-vdW-DF2 relaxation of a slab in our DFT code (108 atoms): 70 s on 16 vCPUs (AMD EPYC).", "rev-vdW-DF2 single point on a slab in our DFT code, with a search for lower electronic states, 3 runs (108 to 142 atoms): 65 to 739 s each on 16 vCPUs (AMD EPYC).", "r²SCAN+rVV10 single point on a slab in our DFT code, with a search for lower electronic states, 2 runs (108 to 142 atoms): 247 to 272 s each on 16 vCPUs (AMD EPYC).", "optB88-vdW single point on a slab in our DFT code, with a search for lower electronic states, 2 runs (108 to 142 atoms): 76 to 123 s each on 16 vCPUs (AMD EPYC, Intel Xeon).", "RPBE single point on a slab in our DFT code, with a search for lower electronic states, 2 runs (108 to 142 atoms): 44 to 70 s each on 16 vCPUs (AMD EPYC).", "searches for saddles and their ends with a learned potential, and not DFT (142 atoms): 53 s on one shared H100.", "rev-vdW-DF2 relaxation of a held top in our DFT code, with the learned potential PET-MAD choosing the steps (142 atoms): 130 s on 16 vCPUs (AMD EPYC).", "rev-vdW-DF2 force constants of an adsorbate by finite differences in our DFT code, 6 runs (142 atoms): 770 to 3,647 s each on 16 vCPUs (AMD EPYC, Intel Xeon)."]}